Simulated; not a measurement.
{"formula": "NdBi2O4I", "space_group": "P4/mmm", "property": "point defect", "of": {"defect": "Pr on Nd's site"}, "method": {"name": "r²SCAN supercell at one k-point, searched from several starting structures in PBEsol, corrected for its size, and set against HSE06's band edges, with the 4f electrons of Pr held in the core, as many as Pr³⁺ has", "program": "VASP 6.6.1, with our DFT code for the band edges and the permittivity, and pydefect 0.10.1 for the correction", "known_error": "This sort of defect wasn't checked systematically, but donors' levels deeper than 0.1 eV were 0.4 eV from measured ones on average, and anion vacancies' 0.6 eV; any level at which the 4f shell of Pr gains or loses an electron is missing, and so is any charge that needs one; formation energies were 0.5 eV off for Schottky and Frenkel pairs, nearly all in halides, and a like calculation of neutral oxygen vacancies was 0.8 eV off."}, "notes": ["Charges from +2 to −2 were calculated, in a supercell of 64 atoms whose images lie 11.3 Å apart. There, at one mean-value k-point, away from Γ, VASP relaxed 15 defect structures with PBEsol, and then, with r²SCAN, the best at each charge that the defect held. A relaxation stops, often at its first step in the second functional, once it is predicted to gain under 4 meV more in the first or 8 meV in the second, and that gain is counted. One that runs out of steps may have up to 50 meV left. The size correction (after Kumagai and Oba) uses a static permittivity of 17 to 37 by axis.", "The 4f electrons of Pr are held in the core, so any band edge, level or trapping that they would bring is left out.", "An electron that might trap itself beside it wasn't sought. Only the nearest neighbours are listed, so longer bonds may be left out.", "The remaining notes are on the crystal's structure and ground state.", "Nd is calculated as trivalent, with its 4f electrons held in the core, so their moment and levels are left out. Its PAW file is pslibrary's, regenerated with an added f projector that was set by agreement with VASP.", "The gap in r²SCAN is typically 20 to 30% too narrow, by our tests.", "With spin–orbit coupling a gap in r²SCAN is usually too narrow, so it needn't be nearer the real one than the gap without.", "The ground state's values with spin–orbit coupling are our DFT code's without it, plus the changes that VASP finds in r²SCAN, since our DFT code can't add it with our PAW files that hold 4f electrons in the core."], "caution": "The crystal's structure or ground state is in some doubt; see the notes after the results.", "structure": {"cell": {"a": 3.978, "c": 9.744}, "sites": [["Nd", "1a", 0, 0, 0], ["Bi", "2h", 0.5, 0.5, 0.2587], ["O", "4i", 0, 0.5, 0.1499], ["I", "1b", 0, 0, 0.5]], "relaxed_in": "r²SCAN", "starting_structure": "a measured one from the Crystallography Open Database"}, "values": {"host_band_gap_eV": 2.04, "stable_charges": [0], "transition_levels": [], "formation_energy_with_fermi_level_at_valence_band_top_eV": {"+2": 0.66, "0": -0.03}, "formation_energy_with_fermi_level_in_mid_gap_eV": -0.03, "growth_for_these_energies": {"favours_the_defect": "most", "chemical_potentials_from_elements_at_0_K_eV": {"Pr": -7.22, "Nd": -7.39}, "in_equilibrium_with": ["solid PrBi₂O₄I from the Materials Project"]}}, "ground_state": {"method": "r²SCAN", "program": "our DFT code", "energy_above_hull_meV_per_atom": 0, "magnetic_order_without_4f_moments": "none"}, "notes_on_the_results": {"notes": ["Aligned by the mean electrostatic potential, HSE06's valence-band top lies 0.35 eV below r²SCAN's, and its conduction-band bottom 0.09 eV above r²SCAN's, whose gap is 1.60 eV with the supercell's settings. These values leave out spin–orbit coupling, which narrows the ground state's gap by 0.34 eV. The 4f electrons of Nd are held in the core, so any band edge, level or trapping that they would bring is left out. Unless it is said below, a deep level stays put while those edges move, so its depth changes by that edge's shift.", "The defect is neutral at every Fermi level, with no level in the gap. No positive state was found to be stable in the gap (though the crossing (+2/0) lies only 0.35 eV inside the valence band).", "At a charge of 0, it has 8 O at 2.48 Å, where Nd had 8 O at 2.47 Å.", "At a charge of +2 it or the atoms near it can rearrange, but the best such structure that was found misses being stable by 0.69 eV where it comes nearest: it has 8 O at 2.40 to 2.48 Å, where Nd had 8 O at 2.47 Å, and two O have formed a bond of 1.55 Å.", "The competing phases have Nd and Pr only as trivalent, so a real phase with another valence could raise the defect's least cost.", "I₂ and O₂ are taken as no richer than at 1000 K and 1 bar, and all else is at 0 K. When neutral it costs about nothing, so it mixes freely with the host.", "The remaining notes are on the crystal's structure and ground state.", "The ground state's band edges weren't searched for again with spin–orbit coupling, so its gap with that may be too wide."]}, "run_times": {"this_property": ["Our DFT code, r²SCAN single point, 2 runs (8 atoms): 6 s (64 k-points) and 10 s (256 k-points) on 4 vCPUs (Intel Xeon).", "Our DFT code, HSE06 single point with band energies (8 atoms, 64 k-points, bands at 1 k-point): 30 s on 16 vCPUs (Intel Xeon).", "Our DFT code, r²SCAN single point with band energies (8 atoms, 150 k-points, bands at 4 k-points): 7 s on 4 vCPUs (Intel Xeon).", "Our DFT code, r²SCAN DFPT Γ-point phonons, permittivity and Born charges with their ground state (8 atoms, 100 k-points, 400-point k-mesh for the field's response in a reduced basis, 864-point k-mesh for the sum of the electric susceptibility): 2.0 min on 16 vCPUs (AMD EPYC).", "pydefect, finite-size charge corrections, 17 runs: 2 to 4 s each on 4 vCPUs, summing to 42 s.", "Its runs, timed or not, include those on the perfect crystal, and any on an element, but not those behind its hull of competing phases."]}}